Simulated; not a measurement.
{"formula": "Dy2Rh3Ge5", "space_group": "Ibam", "property": "Bader charges", "method": {"name": "r²SCAN, with Bader's analysis of the density", "program": "our DFT code", "known_error": "In our tests on ten compounds of lanthanides with 4f in the core, our DFT code's charge on the lanthanide was 0.03 to 0.08 e higher than VASP's, and no other element's differed by more."}, "notes": ["Sites are numbered by element in the order of the structure's list, and are given only where an element's atoms differ by 0.05 e or more.", "A Bader charge is not an oxidation state: in a salt it's usually smaller, and in an alloy it also counts how the atoms share the space.", "Our own script averages the atoms' charges, and gives any maximum of the density on a bond between two like atoms of a non-metal or metalloid to those atoms.", "Electrons between the atoms, as in an electride, count as an atom's unless the density has a maximum there.", "The remaining notes are on the crystal's structure and ground state.", "Dy is calculated as trivalent, with its 4f electrons held in the core, so their moment and levels are left out. Its PAW file is pslibrary's, regenerated with an added f projector that was set by agreement with VASP."], "caution": "The crystal's structure or ground state is in some doubt; see the notes after the results.", "structure": {"cell": {"a": 10.051, "b": 11.85, "c": 5.922}, "sites": [["Dy", "8j", 0.2284, 0.3654, 0], ["Rh", "4a", 0, 0, 0.25], ["Rh", "8j", 0.1069, 0.6423, 0], ["Ge", "4b", 0.5, 0, 0.25], ["Ge", "8g", 0, 0.2202, 0.25], ["Ge", "8j", 0.1635, 0.0977, 0]], "relaxed_in": "r²SCAN", "starting_structure": "a calculated one from the Materials Project"}, "values": {"mean_charges_e": {"Dy": 1.66, "Rh": -0.88, "Ge": -0.14}, "charges_of_unlike_sites_e": {"Rh1": -0.64, "Rh2": -1.0, "Ge1": -0.06, "Ge2": -0.1, "Ge3": -0.21}, "mean_basin_volumes_Å3": {"Dy": 16.6, "Rh": 19.3, "Ge": 17.1}}, "ground_state": {"method": "r²SCAN", "program": "our DFT code", "energy_above_hull_meV_per_atom": 0, "magnetic_order_without_4f_moments": "none"}, "notes_on_the_results": {"notes": ["The remaining notes are on the crystal's structure and ground state.", "The crystal's relaxation began in space group C2/c with 20 atoms in the primitive cell, and ended within 0.03 Å of the higher symmetry of space group Ibam.", "Learned potentials relaxed some other structures of this formula and put them higher, and DFT didn't calculate them, so one may still be lower."]}, "run_times": {"this_property": ["Our DFT code, r²SCAN single point with Bader charges (20 atoms, 288 k-points): 47 s on 16 vCPUs (AMD EPYC)."]}}